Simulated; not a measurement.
{"formula": "V3O5F3", "space_group": "Cc", "property": "band gap and magnetic moments under pressure", "method": {"name": "r²SCAN+U (U = 1 eV on V), from cells of slightly less and more volume with the shape and atoms relaxed, at 0 K", "program": "dft", "known_error": "In our tests of r²SCAN on nine mostly stiff crystals without moments, the gap's dE/d ln V was on average 1.0 eV from the measured one and its dE/dP 7 meV per GPa, though a soft crystal's error per GPa can be many times that, and those tests say nothing of a magnet's slopes."}, "notes": ["The remaining notes are on the crystal's structure and ground state.", "r²SCAN+U can choose the wrong magnetic order, or give one to a crystal that really has none.", "A U can give moments to a compound with one d electron that really has none, as it does the metal SrVO₃, and VO₂, whose ions really pair."], "values": {"gap_slope_with_pressure_meV_per_GPa": -28.9, "gap_slope_with_log_volume_eV": 1.59, "least_direct_gap_slope_with_log_volume_eV": 1.29, "log_moment_slope_with_log_volume": -0.03, "hydrostatic_bulk_modulus_GPa": 55.0}, "structure": {"cell": {"a": 8.982, "b": 11.379, "c": 4.89, "beta": 91.41}, "sites": [["V", "4a", 0, 0.0898, 0], ["V", "4a", 0.0137, 0.4036, 0.5782], ["V", "4a", 0.2632, 0.1648, 0.5588], ["O", "4a", 0.1328, 0.0711, 0.6992], ["O", "4a", 0.1382, 0.3035, 0.6678], ["O", "4a", 0.3915, 0.169, 0.8732], ["O", "4a", 0.3852, 0.3061, 0.4159], ["O", "4a", 0.4002, 0.0742, 0.3786], ["F", "4a", 0.1204, 0.4616, 0.2692], ["F", "4a", 0.1479, 0.1737, 0.2083], ["F", "4a", 0.4078, 0.4536, 0.8407]], "relaxed_in": "r²SCAN+U (U = 1 eV on V)", "starting_structure": "a calculated one from the Alexandria database"}, "ground_state": {"method": "r²SCAN+U", "program": "dft", "energy_above_hull_meV_per_atom": 47, "band_gap_eV": 0.8, "magnetic_order": "ferromagnetic"}, "notes_on_the_results": {"notes": ["With 2% less and more volume (steps of 0.02 in ln V), and the shape and atoms relaxed, in the same magnetic order, the pressure changes by +1.21 and −0.99 GPa, which is a bulk modulus of 55.0 GPa. Each 1% of volume changes a by 0.27%, b by 0.50% and c by 0.22%, and the angles too.", "The r²SCAN+U gap changes by −33 meV when squeezed and by +31 meV when stretched, so dE/d ln V is 1.59 eV and dE/dP is −28.9 meV per GPa.", "The least direct gap changes by −26 meV when squeezed and by +26 meV when stretched, so its dE/d ln V is 1.29 eV and its dE/dP is −23.5 meV per GPa.", "The integral of the spin density's size, which is 0.24 μB per atom, changes by +0.10% when squeezed and by −0.03% when stretched, so d ln m/d ln V is −0.03. The net moment doesn't change."]}, "run_times": {"this_property": ["r²SCAN+U relaxation in a fixed cell, 9 runs (22 atoms, 175 k-points, spin-polarised): from 53 s (2 steps) to 2.7 min (8 steps) on 16 vCPUs (AMD EPYC), summing to 17 min.", "r²SCAN+U single point with band energies, 3 runs (22 atoms, 175 k-points, spin-polarised): from 41 s to 59 s (both of those: bands at 40 k-points) on 16 vCPUs, summing to 2.4 min.", "Together these used 5.1 vCPU-hours."]}}